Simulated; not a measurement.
{"formula": "CsCdPO4", "space_group": "P2_1", "property": "spontaneous polarisation and its reversal", "method": {"name": "r²SCAN, by the Berry phase along a path from a relaxed non-polar structure, at 0 K", "program": "The DFT code, with our own scripts for that structure, the path, the branch and the barrier", "known_error": "In our tests on 22 ferroelectric phases, the polarisation at 0 K was typically 28% from the one measured at finite temperature and usually too high, by half or more in all five with barriers under 5 meV per atom. At worst it was 6.6 times the measured one in SrBi₂Ta₂O₉ and 3.5 times in Sn₂P₂S₆, or 1.9 and 2.3 times other published values, which we took up only after seeing those misses. No measurement tests the barrier or the field."}, "notes": ["The polarisation is the change from the reference, a non-polar structure halfway to the reversed crystal, on the one branch that the Berry phase follows over 7 points of a path from there to the crystal, which are interpolated and not relaxed. It is the charge that this route carries, and one that moves other atoms, or turns whole molecules, can give another size or the opposite sign.", "The reference was relaxed with its symmetry held, and is given with its own axes, origin and order of sites.", "The reference is the top of the path. Another route could be easier.", "The ideal field comes from the path's steepest slope of the energy against the polarisation, with the whole crystal turning over at once. Real crystals switch at far lower fields, by moving the walls between domains, if they don't break down first.", "Of six far references that were found, DFT was given only the two that a learned potential, PET-OMat, chose after relaxing each itself. No value here is the potential's.", "References were sought only in the crystal's primitive cell. An antipolar order that needs a larger cell wasn't tried, and could lie far lower, even below the crystal.", "The remaining notes are on the crystal's structure and ground state.", "The gap in r²SCAN is typically 20 to 30% too narrow, by our tests."], "caution": "Some of these results are doubtful; see the notes after them.", "values": {"spontaneous_polarisation_μC_per_cm2": 5.5, "switching_barrier_upper_bound_meV_per_atom": 15.5, "polar_well_depth_upper_bound_meV_per_atom": 8.4, "ideal_switching_field_upper_bound_MV_per_cm": 49.6, "its_components_along_the_axes_μC_per_cm2": {"b": 5.5}, "quanta_between_branches_μC_per_cm2": {"b": 18.4}, "shifts_along_the_polarisation_Å": {"Cs1": 0.24, "Cs2": 0.0, "Cd1": -0.04, "Cd2": 0.3, "P1": -0.04, "P2": 0.08, "O1": -0.58, "O2": -0.3, "O3": 0.08, "O4": 0.62, "O5": 0.33, "O6": 0.1, "O7": 0.07, "O8": -0.33}, "reference_band_gap_eV": 3.63, "reference_energy_above_the_crystal_meV_per_atom": 15.5, "reference_structure": {"space_group": "P2_1/m", "cell": {"a": 9.174, "b": 5.753, "c": 9.664, "beta": 93.75}, "sites": [["Cs", "2e", 0.0046, 0.25, 0.1655], ["Cs", "2e", 0.4706, 0.25, 0.3131], ["Cd", "2e", 0.3342, 0.25, 0.8901], ["Cd", "2e", 0.8441, 0.25, 0.5615], ["P", "2e", 0.1997, 0.25, 0.5712], ["P", "2e", 0.7064, 0.25, 0.8917], ["O", "2e", 0.0563, 0.25, 0.4766], ["O", "2e", 0.1627, 0.25, 0.7248], ["O", "2e", 0.5504, 0.25, 0.8204], ["O", "2e", 0.8192, 0.25, 0.7806], ["O", "4f", 0.2667, 0.5311, 0.0187], ["O", "4f", 0.2887, 0.0314, 0.5377]]}}, "structure": {"cell": {"a": 9.136, "b": 5.669, "c": 9.546, "beta": 90.18}, "sites": [["Cs", "2a", 0.1807, 0, 0.4847], ["Cs", "2a", 0.3219, 0.9569, 0.9844], ["Cd", "2a", 0.0949, 0.4502, 0.1628], ["Cd", "2a", 0.4272, 0.5101, 0.6584], ["P", "2a", 0.1019, 0.4498, 0.8109], ["P", "2a", 0.4159, 0.4709, 0.3068], ["O", "2a", 0.0486, 0.0736, 0.1833], ["O", "2a", 0.079, 0.1863, 0.774], ["O", "2a", 0.1826, 0.4722, 0.9528], ["O", "2a", 0.1954, 0.5659, 0.6951], ["O", "2a", 0.2512, 0.5163, 0.3322], ["O", "2a", 0.4375, 0.2558, 0.2095], ["O", "2a", 0.4887, 0.6892, 0.2418], ["O", "2a", 0.4911, 0.3994, 0.4472]], "relaxed_in": "r²SCAN", "starting_structure": "a measured one from the Crystallography Open Database"}, "ground_state": {"method": "r²SCAN", "program": "dft", "energy_above_hull_meV_per_atom": 0, "magnetic_order": "none"}, "notes_on_the_results": {"notes": ["The shifts of the crystal's sites run from the reference to the crystal, and are measured from the mean of the O atoms. The largest shift in any direction is 0.97 Å, of O.", "The path has a gap at every point that was calculated.", "Another reference, in space group P2_12_12_1, lies 8.4 meV per atom above the crystal, so the polar well is at most that deep. Its unrelaxed path's barrier is 189 meV per atom. It gives the same polarisation.", "Another reference, in space group P2_1/m, lies 260 meV per atom above the crystal. Its unrelaxed path's barrier is 260 meV per atom. By that route the polarisation would be 31.2 μC/cm² along −b, since other atoms end in other places, and so more or less charge is carried across the crystal.", "The search went on to far references, which take a large shear, or a shift of over 1.2 Å for some atom or 0.56 Å as a root mean square. Their paths' values are printed only for comparison, since a real crystal may well not switch by so long a route.", "A far one, in space group C222_1, lies 174 meV per atom above the crystal. Its unrelaxed path's barrier is 496 meV per atom, and it carries 40.4 μC/cm².", "A far one, in space group C222_1, lies 299 meV per atom above the crystal. Its unrelaxed path's barrier is 588 meV per atom, and it carries 14.7 μC/cm²."]}, "run_times": {"this_property": ["r²SCAN relaxation, 9 runs (28 atoms): from 10 s (24 k-points, 2 steps) to 40 s (24 k-points, 14 steps) on 16 vCPUs, summing to 3.4 min.", "r²SCAN single point, 5 runs (28 atoms): from 13 s (80 k-points) to 19 s (72 k-points) on 16 vCPUs (AMD EPYC), summing to 82 s.", "r²SCAN single point with band energies, 9 runs (28 atoms): from 10 s (24 k-points, bands at 10 k-points) to 49 s (24 k-points, bands at 54 k-points) on 16 vCPUs, summing to 3.0 min.", "r²SCAN single point with band energies, 3 runs (28 atoms): from 15 s (24 k-points, bands at 7 k-points) to 46 s (18 k-points, bands at 9 k-points) on 4 vCPUs, summing to 82 s.", "r²SCAN single point with Berry-phase polarisation, 3 runs (28 atoms): from 21 s (45 k-points) to 62 s (54 k-points) on 4 vCPUs, summing to 2.0 min.", "r²SCAN single point with Berry-phase polarisation, 37 runs (28 atoms): from 8 s (45 k-points) to 47 s (54 k-points) on 16 vCPUs, summing to 9.5 min.", "The learned potential PET-OMat, screening of polarisation-switching paths (28 atoms, 6 paths): 49 s on 4 vCPUs (Intel Xeon).", "Together these used 4.9 vCPU-hours."]}}